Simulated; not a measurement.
{"reaction": "Ir(Me-amd)(chd) + H2 → IrH(chd) + HMe-amd", "what": "Exchange of Me-amd in (1,3-cyclohexadiene)(N,N'-dimethylacetamidinato)iridium with H2, in the gas", "ligands": {"Me-amd": "N,N'-dimethylacetamidinato", "chd": "1,3-cyclohexadiene"}, "about": "Each species is calculated as one uncharged molecule in vacuum, in its lowest form found, whatever its form in a real solid, liquid or vapour. Molecules are chosen to fill series, and some have never been made.", "series": ["Exchange of X in Ir(chd)X with H2, in the gas"], "method": {"program": "The DFT code, in Gaussian basis sets, with all electrons and scalar relativity (X2C).", "structures": "Shapes, conformers and spins were searched with the learned potential OrbMol-v2. The lowest few of each spin were then relaxed in PBE0-D3(BJ), which also gave the harmonic vibrations. That used x2c-TZVPPall on C and H, and the energies' basis on other atoms.", "energies": "Single points on those structures, each with a search for lower electronic states, in x2c-TZVPPall (quadruple zeta from K on) with added diffuse functions, and with no counterpoise correction. Open shells are unrestricted, and so is a singlet where that lowers it. Each species has the spin that is lowest in ωB97M-V, which is the main method. ωB97M(2) is a double hybrid. Its second-order term can fail badly for a partly filled d shell, above all in the first row.", "CCSD(T)": "On restricted Hartree–Fock orbitals, in x2c-TZVPPall, plus MP2's change on going to x2c-QZVPPall with added diffuse functions. Hf to Hg instead have cc-pwCVTZ-PP and cc-pwCVQZ-PP, with core potentials. The valence is correlated, with any shells just under it, and the rest is frozen. It isn't extrapolated to a complete basis.", "thermal_terms": "An ideal gas at 1 bar, of rigid rotors with PBE0-D3(BJ)'s unscaled harmonic vibrations. The entropy of modes under about 100 cm⁻¹ is damped by Grimme's formula. Only one conformer counts, so entropies and free energies of floppy molecules are rough. All the methods share these terms, and the spin–orbit shift.", "charges_and_bond_orders": "Intrinsic charges and spin populations come from the DFT code's own form of intrinsic atomic orbitals, and bond orders are Wiberg–Mayer indices in similar orbitals.", "spin_orbit_coupling": "Its shift is that of self-consistent two-component PBE0, in a triple-zeta basis with spin–orbit core potentials on heavy atoms. A light degenerate radical has its first-order lowering instead, and a free F, Cl or Br atom has its hydride's shift plus that lowering (an atom's from the DFT code's built-in PBE atom)."}, "check_against_measurements": "This reaction counts as unchecked, as the check had too few cases like it. On 30 measured exchange enthalpies (nearly all the mean, per ligand, of replacing all of a centre's halides, methyls or hydrides with HF or water), ωB97M-V is off by a mean of 5 kJ/mol (11%), and passes the marks that were set beforehand.", "check_of_the_search": "Of 139 random reactions that were searched again, with 2.5 times the effort and other random starts, 0 of 263 species and 2 of 32 saddles came out over 4 kJ/mol lower. The largest fall in a barrier was 41 kJ/mol (13%). The reaction enthalpies moved by a mean of 0.1 kJ/mol (0.04%). That leaves out 1 whose repeat hadn't ended.", "products_less_reactants": {"enthalpy_at_298_K_kJ_per_mol": {"ωB97M-V": 138.3, "PBE0-D3(BJ)": 135.5, "r²SCAN-D4": 139.6, "ωB97M(2)": 156.9, "CCSD(T)": 148.6}, "agreement": "The 5 values agree on its sign. They span 21 kJ/mol, or 16% of ωB97M-V's.", "its_parts_kJ_per_mol": {"ωB97M-V electronic energy": 130.3, "spin–orbit shift": -3.7, "PBE0-D3(BJ) zero-point energy": 18.9, "heating to 298 K": -7.3}, "PBE0-D3(BJ)_entropy_at_298_K_J_per_mol_K": 67, "ωB97M-V_Gibbs_energy_at_1_bar_kJ_per_mol": {"298 K": 118, "500 K": 102, "700 K": 86}, "D3(BJ)_dispersion's_part_of_PBE0's_value_kJ_per_mol": 16.1}, "barrier": {"path": "One step, in the reactant's spin, in which one molecule of the co-reactant binds to the centre, and passes a hydrogen to the leaving ligand's donor atom. No other mechanism was searched, and one may be faster. Oxidative addition followed by reductive elimination, a common path on a centre with d electrons to spare, wasn't searched.", "search": "It's the lowest found in 24 tries with the learned potential OrbMol-v2, refined in PBE0-D3(BJ). Only the potential's own saddle, which lies close by, was followed downhill to both sides.", "check_against_measurements": "This kind of step is unchecked, as the check had no such case. A check on 9 measured activation energies (of β-hydride elimination from alkyls of B, Al and Ga, and of the decay of SiH4, Si2H6 and GeH4) missed its marks, as only 5 gave a saddle in PBE0. With ωB97M-V added for such saddles, 9 of the same cases give one, and ωB97M-V is off by a mean of 10 kJ/mol (6.3%), and most on Si2H6, whose saddle lies under its products. Its changes between like molecules are 83% off, and too few are clear for a verdict.", "notes": ["In enthalpy the saddle lies below the separate products, so parting those takes more than this barrier."], "from_the_separate_reactants_to_the_saddle_without_tunnelling": {"enthalpy_at_298_K_kJ_per_mol": {"ωB97M-V": 56.3, "PBE0-D3(BJ)": 42.1, "r²SCAN-D4": 47.0, "ωB97M(2)": 57.7, "CCSD(T)": 63.6}, "agreement": "The 5 values agree on its sign. They span 21 kJ/mol, or 38% of ωB97M-V's.", "its_parts_kJ_per_mol": {"ωB97M-V electronic energy": 53.3, "spin–orbit shift": -0.7, "PBE0-D3(BJ) zero-point energy": 12.5, "heating to 298 K": -8.7}, "PBE0-D3(BJ)_entropy_at_298_K_J_per_mol_K": -128, "ωB97M-V_Gibbs_energy_at_1_bar_kJ_per_mol": {"298 K": 94, "500 K": 120, "700 K": 146}, "D3(BJ)_dispersion's_part_of_PBE0's_value_kJ_per_mol": -7.1}, "saddle_in_PBE0-D3(BJ)": {"imaginary_wavenumber_cm⁻¹": 1137, "breaking": [{"bond": "H–H", "length_Å": 1.087, "order": 0.36}, {"bond": "Ir–N", "length_Å": 2.29, "order": 0.22}], "forming": [{"bond": "N–H", "length_Å": 1.334, "order": 0.38}, {"bond": "Ir–H", "length_Å": 1.733, "order": 0.31}], "moving_hydrogen's_intrinsic_charge_e": 0.19, "centre's_intrinsic_charge_e": 0.66, "atoms_Å": "Ir 0.000 0.000 0.000; C -2.450 -0.298 2.476; N -1.280 -0.715 1.760; C -0.928 -1.999 1.534; C -1.505 -3.128 2.315; N -0.039 -2.049 0.592; C 0.699 -3.202 0.177; H -2.554 -0.798 3.445; H -2.380 0.774 2.662; H -3.364 -0.471 1.897; H -2.592 -3.139 2.210; H -1.121 -4.091 1.989; H -1.282 -3.005 3.377; H 1.765 -3.049 0.363; H 0.575 -3.350 -0.899; H 0.390 -4.119 0.685; C -1.849 0.873 -2.220; C -1.512 2.147 -1.436; C -0.211 1.982 -0.681; C 0.911 1.342 -1.306; C 0.580 0.135 -1.992; C -0.815 -0.200 -1.957; H -2.832 0.495 -1.930; H -1.907 1.084 -3.295; H -2.305 2.369 -0.716; H -1.455 3.016 -2.103; H 0.031 2.797 -0.005; H 1.941 1.642 -1.164; H 1.354 -0.510 -2.390; H -1.072 -1.190 -2.323; H 0.800 0.413 1.481; H -0.144 -0.016 1.808"}}, "rates": {"method": "Transition-state theory for this one path, with no tunnelling or recrossing, for a free precursor molecule in 100 Pa of the co-reactant. It's capped where the step or its reverse would outrun the collisions of hard spheres 5 Å across. Oxidative addition followed by reductive elimination, a common path on a centre with d electrons to spare, wasn't searched. It's the forward rate alone, in the high-pressure limit, so a small molecule at a reactor's pressure can be far slower, and a surface far faster. The rates aren't checked against measurements, and an error of 10 kJ/mol changes one 8-fold at 300 °C. The methods share their entropies, whose error can be tenfold too, and isn't in the spread.", "200 °C": {"log10_of_the_rate_per_s": {"ωB97M-V": -4.8, "PBE0-D3(BJ)": -4.5, "r²SCAN-D4": -5.0, "ωB97M(2)": -6.9, "CCSD(T)": -5.9}, "spread_across_methods_in_powers_of_ten": 2.4, "in_ωB97M-V": {"set_by": "the products' parting", "ΔH_kJ_per_mol": 135, "log10_of_the_prefactor_of_exp(−ΔH/RT)_per_s": 10.0}}, "300 °C": {"log10_of_the_rate_per_s": {"ωB97M-V": -2.1, "PBE0-D3(BJ)": -1.9, "r²SCAN-D4": -2.2, "ωB97M(2)": -3.8, "CCSD(T)": -3.0}, "spread_across_methods_in_powers_of_ten": 2.0, "in_ωB97M-V": {"set_by": "the products' parting", "ΔH_kJ_per_mol": 133, "log10_of_the_prefactor_of_exp(−ΔH/RT)_per_s": 10.0}}, "400 °C": {"log10_of_the_rate_per_s": {"ωB97M-V": -0.9, "PBE0-D3(BJ)": 0.0, "r²SCAN-D4": -0.3, "ωB97M(2)": -1.7, "CCSD(T)": -1.5}, "spread_across_methods_in_powers_of_ten": 1.7, "in_ωB97M-V": {"set_by": "the saddle", "ΔH_kJ_per_mol": 51, "log10_of_the_prefactor_of_exp(−ΔH/RT)_per_s": 3.1}}}, "species": [{"species": "Ir(Me-amd)(chd)", "name": "(1,3-cyclohexadiene)(N,N'-dimethylacetamidinato)iridium", "formula": "C10H17IrN2", "spin": "singlet", "spins_tried": ["singlet", "triplet"], "starts_relaxed": {"by the learned potential": 54, "by DFT, until clearly higher": 5}, "in_PBE0-D3(BJ)": {"bonds_to_the_centre": [{"ligand": "Me-amd", "count": 1, "binds": "by 2 of its 2 possible donor atoms", "distances_Å": {"Ir–N": [2.067, 2.068]}, "sum_of_those_bonds'_orders": 0.88, "ligand's_intrinsic_charge_e": -0.32}, {"ligand": "chd", "count": 1, "binds": "by 4 of its 4 possible donor atoms", "distances_Å": {"Ir–C": [2.077, 2.078, 2.116, 2.117]}, "sum_of_those_bonds'_orders": 2.15, "ligand's_intrinsic_charge_e": -0.28}], "angles_degrees": {"N–Ir–N": [63], "N–Ir–chd": [148]}, "centre's_charge_e": {"intrinsic": 0.6, "Bader": 0.66}, "dipole_moment_D": 2.39, "highest_filled_level_eV": -5.16, "orbital_gap_eV": 4.41, "zero_point_energy_kJ_per_mol": 673.4, "entropy_at_298_K_J_per_mol_K": 510, "strongest_harmonic_infrared_bands_[cm⁻¹,km/mol]": [[1429, 105], [1570, 125], [1581, 168], [2993, 202], [3034, 102]], "atoms_Å": "Ir 0.000 0.000 0.000; C -1.451 0.203 2.901; N -0.625 -0.439 1.922; C -0.668 -1.735 1.644; C -1.461 -2.756 2.385; N 0.063 -1.988 0.564; C 0.049 -3.245 -0.122; H -1.437 -0.322 3.861; H -1.070 1.209 3.076; H -2.496 0.299 2.580; H -2.384 -2.973 1.841; H -0.902 -3.688 2.467; H -1.725 -2.410 3.381; H 0.184 -4.089 0.563; H 0.872 -3.268 -0.835; H -0.880 -3.413 -0.684; C -1.249 0.651 -2.611; C -1.742 1.742 -1.652; C -0.795 1.899 -0.485; C 0.610 1.872 -0.664; C 1.073 0.845 -1.565; C 0.042 0.044 -2.116; H -1.996 -0.141 -2.702; H -1.103 1.052 -3.621; H -2.732 1.490 -1.266; H -1.850 2.702 -2.170; H -1.161 2.520 0.328; H 1.305 2.449 -0.069; H 2.128 0.624 -1.667; H 0.362 -0.855 -2.636"}}, {"species": "H2", "name": "hydrogen", "formula": "H2", "smiles": "[H][H]", "spin": "singlet"}, {"species": "IrH(chd)", "name": "(1,3-cyclohexadiene)hydridoiridium", "formula": "C6H9Ir", "spin": "singlet", "spins_tried": ["singlet", "triplet"], "starts_relaxed": {"by the learned potential": 46, "by DFT, until clearly higher": 5}, "in_PBE0-D3(BJ)": {"bonds_to_the_centre": [{"ligand": "H", "count": 1, "distances_Å": {"Ir–H": 1.642}, "bond_order": 0.72, "relaxed_force_constant_N_per_m": 238, "ligand's_intrinsic_charge_e": -0.32}, {"ligand": "chd", "count": 1, "binds": "by 4 of its 4 possible donor atoms", "distances_Å": {"Ir–C": [2.035, 2.035, 2.161, 2.162]}, "sum_of_those_bonds'_orders": 2.39, "ligand's_intrinsic_charge_e": -0.08}], "angles_degrees": {"H–Ir–chd": [149]}, "centre's_charge_e": {"intrinsic": 0.4, "Bader": 0.36}, "dipole_moment_D": 2.41, "highest_filled_level_eV": -6.13, "orbital_gap_eV": 4.35, "zero_point_energy_kJ_per_mol": 346.0, "entropy_at_298_K_J_per_mol_K": 347, "strongest_harmonic_infrared_bands_[cm⁻¹,km/mol]": [[317, 31], [543, 72], [870, 42], [2072, 233], [3042, 56]], "atoms_Å": "Ir 0.000 0.000 0.000; H -1.066 -0.599 -1.096; C 2.609 -0.912 -0.908; C 2.438 0.489 -1.509; C 1.435 1.269 -0.688; C 1.570 1.278 0.759; C 1.723 0.003 1.304; C 1.716 -1.051 0.305; H 2.330 -1.676 -1.636; H 3.649 -1.109 -0.624; H 3.388 1.035 -1.546; H 2.071 0.422 -2.534; H 1.091 2.196 -1.139; H 1.387 2.148 1.377; H 1.667 -0.176 2.371; H 1.606 -2.065 0.683"}}, {"species": "HMe-amd", "name": "N,N'-dimethylacetamidine", "formula": "C4H10N2", "smiles": "CN=C(C)NC", "spin": "singlet"}], "run_times": ["search over shapes, conformers and spins, with the learned potential OrbMol-v2, 4 runs (2 to 30 atoms): 10 to 334 s each on 4 vCPUs (AMD EPYC).", "PBE0-D3(BJ) relaxations and vibrations, in the DFT code (30 atoms): 991 s on 16 vCPUs (AMD EPYC).", "single points in four functionals, with PBE0's charges and bond orders, in the DFT code, 2 runs (30 to 32 atoms): 229 to 289 s each on 16 vCPUs (AMD EPYC).", "PBE0-D3(BJ) relaxations and vibrations, in the DFT code, 2 runs (2 to 16 atoms): 3 to 44 s each on 4 vCPUs (AMD EPYC).", "single points in four functionals, with PBE0's charges and bond orders, in the DFT code, 2 runs (2 to 16 atoms): 10 to 51 s each on 4 vCPUs (AMD EPYC).", "PBE0-D3(BJ) relaxations and vibrations, in the DFT code (16 atoms): 534 s on 8 vCPUs (AMD EPYC).", "single points in four functionals, with PBE0's charges and bond orders, in the DFT code (16 atoms): 381 s on 8 vCPUs (AMD EPYC).", "PBE0 single points without and with spin–orbit coupling, in the DFT code, 2 runs (30 to 32 atoms): 15 s each on 16 vCPUs (AMD EPYC).", "CCSD(T) in a triple-zeta basis, and MP2 in a quadruple-zeta one, in the DFT code, 2 runs (30 to 32 atoms): 87 to 108 s each on one H200.", "PBE0 single points without and with spin–orbit coupling, in the DFT code, 2 runs (2 to 16 atoms): 3 to 6 s each on 4 vCPUs (AMD EPYC).", "CCSD(T) in a triple-zeta basis, and MP2 in a quadruple-zeta one, in the DFT code (2 atoms): 3 s on 4 vCPUs (AMD EPYC).", "PBE0 single points without and with spin–orbit coupling, in the DFT code (16 atoms): 14 s on 8 vCPUs (AMD EPYC).", "CCSD(T) in a triple-zeta basis, and MP2 in a quadruple-zeta one, in the DFT code, 2 runs (16 atoms): 42 to 280 s each on 16 vCPUs (AMD EPYC).", "search for the saddle point, with the learned potential OrbMol-v2 (32 atoms): 533 s on 4 vCPUs (AMD EPYC).", "PBE0-D3(BJ) saddle search and vibrations, in the DFT code (32 atoms): 248 s on 16 vCPUs (AMD EPYC)."]}